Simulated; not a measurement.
{"reaction": "Hf(iBu)(NMe2)3 → HfH(NMe2)3 + Me2C=CH2", "what": "β-Hydride elimination from iBu in tris(dimethylamido)(isobutyl)hafnium, in the gas", "ligands": {"iBu": "isobutyl", "NMe2": "dimethylamido"}, "about": "Each species is calculated as one uncharged molecule in vacuum, in its lowest form found, whatever its form in a real solid, liquid or vapour. Molecules are chosen to fill series, and some have never been made.", "series": ["β-Hydride elimination from iBu in M(iBu)(NMe2)3, in the gas", "β-Hydride elimination from X in Hf(NMe2)3X, in the gas", "β-Hydride elimination from iBu in Hf(iBu)Z3, in the gas"], "method": {"program": "The DFT code, in Gaussian basis sets, with all electrons and scalar relativity (X2C).", "structures": "Shapes, conformers and spins were searched with the learned potential OrbMol-v2. The lowest few of each spin were then relaxed in PBE0-D3(BJ), which also gave the harmonic vibrations. That used x2c-TZVPPall on C and H, and the energies' basis on other atoms.", "energies": "Single points on those structures, each with a search for lower electronic states, in x2c-TZVPPall (quadruple zeta from K on) with added diffuse functions, and with no counterpoise correction. Open shells are unrestricted, and so is a singlet where that lowers it. Each species has the spin that is lowest in ωB97M-V, which is the main method. ωB97M(2) is a double hybrid.", "thermal_terms": "An ideal gas at 1 bar, of rigid rotors with PBE0-D3(BJ)'s unscaled harmonic vibrations. The entropy of modes under about 100 cm⁻¹ is damped by Grimme's formula. Only one conformer counts, so entropies and free energies of floppy molecules are rough. All the methods share these terms, and the spin–orbit shift.", "charges_and_bond_orders": "Intrinsic charges and spin populations come from the DFT code's own form of intrinsic atomic orbitals, and bond orders are Wiberg–Mayer indices in similar orbitals.", "spin_orbit_coupling": "Its shift is that of self-consistent two-component PBE0, in a triple-zeta basis with spin–orbit core potentials on heavy atoms. A light degenerate radical has its first-order lowering instead, and a free F, Cl or Br atom has its hydride's shift plus that lowering (an atom's from the DFT code's built-in PBE atom)."}, "check_against_measurements": "This kind of step is unchecked, as the check had no such case. On 16 measured enthalpies of reductive elimination (of H2, CH4, SiH4 or a halogen, mostly from groups 13 and 14), ωB97M-V is off by a mean of 11 kJ/mol (3.7%), and passes the marks that were set beforehand.", "check_of_the_search": "Of 139 random reactions that were searched again, with 2.5 times the effort and other random starts, 0 of 263 species and 2 of 32 saddles came out over 4 kJ/mol lower. The largest fall in a barrier was 41 kJ/mol (13%). The reaction enthalpies moved by a mean of 0.1 kJ/mol (0.04%). That leaves out 1 whose repeat hadn't ended.", "products_less_reactants": {"enthalpy_at_298_K_kJ_per_mol": {"ωB97M-V": 100.3, "PBE0-D3(BJ)": 109.0, "r²SCAN-D4": 100.6, "ωB97M(2)": 103.7}, "agreement": "The 4 values agree on its sign. They span 9 kJ/mol, or 9% of ωB97M-V's.", "no_value": {"CCSD(T)": "A run failed, or lacked memory."}, "its_parts_kJ_per_mol": {"ωB97M-V electronic energy": 115.8, "spin–orbit shift": 0.1, "PBE0-D3(BJ) zero-point energy": -15.7, "heating to 298 K": 0.1}, "PBE0-D3(BJ)_entropy_at_298_K_J_per_mol_K": 170, "ωB97M-V_Gibbs_energy_at_1_bar_kJ_per_mol": {"298 K": 50, "500 K": 12, "700 K": -25}, "D3(BJ)_dispersion's_part_of_PBE0's_value_kJ_per_mol": 21.8}, "barrier": {"path": "One step, in the reactant's spin, in which a hydrogen moves from the ligand's β carbon to the centre, through a four-membered ring. No other mechanism was searched, and one may be faster.", "search": "It's the lowest found in 40 tries with the learned potential OrbMol-v2, refined in PBE0-D3(BJ). It was followed downhill to both sides in PBE0-D3(BJ) too.", "check_against_measurements": "This reaction counts as unchecked, as the check had too few cases like it. A check on 9 measured activation energies (of β-hydride elimination from alkyls of B, Al and Ga, and of the decay of SiH4, Si2H6 and GeH4) missed its marks, as only 5 gave a saddle in PBE0. With ωB97M-V added for such saddles, 9 of the same cases give one, and ωB97M-V is off by a mean of 10 kJ/mol (6.3%), and most on Si2H6, whose saddle lies under its products. Its changes between like molecules are 83% off, and too few are clear for a verdict.", "from_the_separate_reactants_to_the_saddle_without_tunnelling": {"enthalpy_at_298_K_kJ_per_mol": {"ωB97M-V": 121.2, "PBE0-D3(BJ)": 125.2, "r²SCAN-D4": 117.1, "ωB97M(2)": 122.7}, "agreement": "The 4 values agree on its sign. They span 8 kJ/mol, or 7% of ωB97M-V's.", "no_value": {"CCSD(T)": "A run failed, or lacked memory."}, "its_parts_kJ_per_mol": {"ωB97M-V electronic energy": 134.4, "spin–orbit shift": 0.2, "PBE0-D3(BJ) zero-point energy": -11.9, "heating to 298 K": -1.6}, "PBE0-D3(BJ)_entropy_at_298_K_J_per_mol_K": -17, "ωB97M-V_Gibbs_energy_at_1_bar_kJ_per_mol": {"298 K": 126, "500 K": 128, "700 K": 129}, "D3(BJ)_dispersion's_part_of_PBE0's_value_kJ_per_mol": -3.2}, "saddle_in_PBE0-D3(BJ)": {"imaginary_wavenumber_cm⁻¹": 196, "breaking": [{"bond": "C–H", "length_Å": 1.933, "order": 0.17}, {"bond": "Hf–C", "length_Å": 2.502, "order": 0.33}], "forming": [{"bond": "Hf–H", "length_Å": 1.897, "order": 0.56}], "moving_hydrogen's_intrinsic_charge_e": -0.3, "centre's_intrinsic_charge_e": 1.29, "atoms_Å": "Hf 0.000 0.000 0.000; C -0.393 -1.254 3.327; C -1.227 -0.370 2.450; C -2.673 -0.740 2.322; C -0.820 0.909 2.182; H -0.695 -1.088 4.367; H -0.541 -2.306 3.091; H 0.667 -1.017 3.242; H -0.806 -1.457 0.909; H -3.168 -0.526 3.276; H -3.169 -0.156 1.547; H -2.798 -1.799 2.100; H -1.532 1.641 1.816; H 0.129 1.269 2.563; C -0.069 -2.898 -1.468; N 0.245 -1.504 -1.343; C 0.945 -1.009 -2.509; H -0.707 -3.095 -2.344; H -0.593 -3.244 -0.579; H 0.837 -3.510 -1.595; H 1.185 0.058 -2.408; H 0.344 -1.114 -3.425; H 1.897 -1.535 -2.673; C 2.350 1.839 0.873; N 1.930 0.528 0.455; C 3.054 -0.371 0.344; H 1.504 2.530 0.937; H 3.074 2.282 0.173; H 2.832 1.823 1.863; H 3.804 0.000 -0.371; H 2.727 -1.356 0.005; H 3.568 -0.501 1.308; C -2.004 1.000 -2.148; N -1.154 1.346 -1.035; C -1.176 2.763 -0.783; H -1.966 -0.073 -2.343; H -1.701 1.522 -3.069; H -3.054 1.271 -1.958; H -2.186 3.121 -0.529; H -0.520 3.033 0.050; H -0.842 3.342 -1.657"}}, "rates": {"method": "Transition-state theory for this one path, with no tunnelling or recrossing. It's capped where the step or its reverse would outrun the collisions of hard spheres 5 Å across. It's the forward rate alone, in the high-pressure limit, so a small molecule at a reactor's pressure can be far slower, and a surface far faster. The rates aren't checked against measurements, and an error of 10 kJ/mol changes one 8-fold at 300 °C. The methods share their entropies, whose error can be tenfold too, and isn't in the spread.", "200 °C": {"log10_of_the_rate_per_s": {"ωB97M-V": -1.1, "PBE0-D3(BJ)": -1.6, "r²SCAN-D4": -0.7, "ωB97M(2)": -1.3}, "spread_across_methods_in_powers_of_ten": 0.9, "in_ωB97M-V": {"set_by": "the saddle", "ΔH_kJ_per_mol": 121, "log10_of_the_prefactor_of_exp(−ΔH/RT)_per_s": 12.2}}, "300 °C": {"log10_of_the_rate_per_s": {"ωB97M-V": 1.4, "PBE0-D3(BJ)": 1.0, "r²SCAN-D4": 1.7, "ωB97M(2)": 1.2}, "spread_across_methods_in_powers_of_ten": 0.7, "in_ωB97M-V": {"set_by": "the saddle", "ΔH_kJ_per_mol": 121, "log10_of_the_prefactor_of_exp(−ΔH/RT)_per_s": 12.4}}, "400 °C": {"log10_of_the_rate_per_s": {"ωB97M-V": 3.1, "PBE0-D3(BJ)": 2.8, "r²SCAN-D4": 3.4, "ωB97M(2)": 3.0}, "spread_across_methods_in_powers_of_ten": 0.6, "in_ωB97M-V": {"set_by": "the saddle", "ΔH_kJ_per_mol": 121, "log10_of_the_prefactor_of_exp(−ΔH/RT)_per_s": 12.5}}}, "species": [{"species": "Hf(iBu)(NMe2)3", "name": "tris(dimethylamido)(isobutyl)hafnium", "formula": "C10H27HfN3", "spin": "singlet", "starts_relaxed": {"by the learned potential": 40, "by DFT, until clearly higher": 2}, "in_PBE0-D3(BJ)": {"bonds_to_the_centre": [{"ligand": "iBu", "count": 1, "distances_Å": {"Hf–C": 2.247}, "bond_order": 0.77, "relaxed_force_constant_N_per_m": 171, "ligand's_intrinsic_charge_e": -0.44}, {"ligand": "NMe2", "count": 3, "distances_Å": {"Hf–N": 2.024}, "bond_order": 1.0, "relaxed_force_constant_N_per_m": 310, "ligand's_intrinsic_charge_e": -0.31}], "angles_degrees": {"C–Hf–N": [105, 107, 108], "N–Hf–N": [112]}, "centre's_charge_e": {"intrinsic": 1.35, "Bader": 2.38}, "dipole_moment_D": 1.5, "highest_filled_level_eV": -6.02, "orbital_gap_eV": 5.71, "zero_point_energy_kJ_per_mol": 955.1, "entropy_at_298_K_J_per_mol_K": 650, "strongest_harmonic_infrared_bands_[cm⁻¹,km/mol]": [[984, 333], [1295, 163], [2968, 602], [3007, 314], [3050, 135]], "atoms_Å": "Hf 0.000 0.000 0.000; C -1.844 -1.861 3.842; C -1.758 -1.438 2.379; C -3.057 -0.764 1.956; C -0.551 -0.536 2.111; H -1.963 -0.983 4.483; H -2.692 -2.528 4.023; H -0.934 -2.378 4.155; H -1.647 -2.354 1.784; H -3.210 0.154 2.531; H -3.046 -0.484 0.900; H -3.920 -1.411 2.129; H -0.680 0.401 2.679; H 0.348 -1.000 2.547; C -1.038 -2.498 -1.177; N 0.178 -1.733 -1.029; C 1.314 -2.381 -1.628; H -1.299 -2.653 -2.234; H -1.887 -1.985 -0.708; H -0.963 -3.487 -0.705; H 2.214 -1.776 -1.502; H 1.170 -2.537 -2.707; H 1.505 -3.367 -1.181; C 2.848 0.229 0.722; N 1.759 0.986 0.152; C 2.130 2.340 -0.162; H 2.534 -0.795 0.959; H 3.214 0.674 1.658; H 3.702 0.153 0.033; H 2.468 2.888 0.729; H 1.284 2.882 -0.588; H 2.949 2.377 -0.895; C -2.392 1.002 -1.826; N -1.468 1.179 -0.740; C -1.723 2.382 0.016; H -2.169 0.086 -2.377; H -2.345 1.837 -2.540; H -3.432 0.938 -1.472; H -2.731 2.387 0.454; H -1.015 2.482 0.848; H -1.624 3.285 -0.603"}}, {"species": "HfH(NMe2)3", "name": "tris(dimethylamido)hydridohafnium", "formula": "C6H19HfN3", "spin": "singlet", "starts_relaxed": {"by the learned potential": 32, "by DFT, until clearly higher": 1}, "in_PBE0-D3(BJ)": {"bonds_to_the_centre": [{"ligand": "H", "count": 1, "distances_Å": {"Hf–H": 1.872}, "bond_order": 0.78, "relaxed_force_constant_N_per_m": 151, "ligand's_intrinsic_charge_e": -0.39}, {"ligand": "NMe2", "count": 3, "distances_Å": {"Hf–N": 2.015}, "bond_order": 1.02, "relaxed_force_constant_N_per_m": 317, "ligand's_intrinsic_charge_e": -0.29}], "angles_degrees": {"H–Hf–N": [107, 108], "N–Hf–N": [111, 112]}, "centre's_charge_e": {"intrinsic": 1.27, "Bader": 2.35}, "dipole_moment_D": 2.06, "highest_filled_level_eV": -6.21, "orbital_gap_eV": 5.93, "zero_point_energy_kJ_per_mol": 656.1, "entropy_at_298_K_J_per_mol_K": 531, "strongest_harmonic_infrared_bands_[cm⁻¹,km/mol]": [[561, 232], [981, 352], [1633, 328], [2972, 527], [3013, 228]], "atoms_Å": "Hf 0.000 0.000 0.000; H -0.229 1.854 0.106; C -0.241 -0.043 -2.903; N 0.678 -0.415 -1.851; C 1.890 -1.005 -2.351; H 0.199 0.689 -3.593; H -0.562 -0.912 -3.495; H -1.146 0.421 -2.488; H 2.434 -0.319 -3.015; H 2.555 -1.274 -1.528; H 1.687 -1.920 -2.926; C 2.643 0.070 1.224; N 1.340 -0.526 1.411; C 1.273 -1.369 2.574; H 3.426 -0.688 1.081; H 2.934 0.696 2.078; H 2.654 0.721 0.340; H 0.275 -1.800 2.680; H 1.499 -0.811 3.494; H 1.990 -2.200 2.515; C -2.663 -1.676 -0.461; N -1.797 -0.849 0.334; C -2.336 -0.572 1.646; H -3.644 -1.207 -0.619; H -2.843 -2.650 0.015; H -2.220 -1.865 -1.441; H -1.659 0.076 2.220; H -3.300 -0.049 1.592; H -2.484 -1.489 2.233"}}, {"species": "Me2C=CH2", "name": "isobutene", "formula": "C4H8", "smiles": "C=C(C)C", "spin": "singlet"}], "run_times": ["search over shapes, conformers and spins, with the learned potential OrbMol-v2, 3 runs (12 to 41 atoms): 18 to 783 s each on 4 vCPUs (AMD EPYC, Intel Xeon).", "PBE0-D3(BJ) relaxations and vibrations, in the DFT code, 2 runs (29 to 41 atoms): 204 to 1,090 s each on 16 vCPUs (AMD EPYC).", "single points in four functionals, with PBE0's charges and bond orders, in the DFT code, 3 runs (29 to 41 atoms): 120 to 458 s each on 16 vCPUs (AMD EPYC).", "PBE0-D3(BJ) relaxations and vibrations, in the DFT code (12 atoms): 16 s on 4 vCPUs (AMD EPYC).", "single points in four functionals, with PBE0's charges and bond orders, in the DFT code (12 atoms): 53 s on 4 vCPUs (AMD EPYC).", "PBE0 single points without and with spin–orbit coupling, in the DFT code, 2 runs (41 atoms): 44 to 53 s each on 16 vCPUs (AMD EPYC).", "CCSD(T), not tried on CPUs once it had given no value on a GPU: 2 s on 4 vCPUs (AMD EPYC).", "PBE0 single points without and with spin–orbit coupling, in the DFT code (29 atoms): 20 s on 8 vCPUs (AMD EPYC).", "CCSD(T) in a triple-zeta basis, and MP2 in a quadruple-zeta one, in the DFT code, 2 runs (29 to 41 atoms): 48 to 146 s each on one H200.", "PBE0 single points without and with spin–orbit coupling, in the DFT code (12 atoms): 4 s on 4 vCPUs (AMD EPYC).", "CCSD(T) in a triple-zeta basis, and MP2 in a quadruple-zeta one, in the DFT code (12 atoms): 16 s on 8 vCPUs (AMD EPYC).", "search for the saddle point, with the learned potential OrbMol-v2 (41 atoms): 1,866 s on 4 vCPUs (AMD EPYC).", "PBE0-D3(BJ) saddle search and vibrations, in the DFT code (41 atoms): 2,297 s on 16 vCPUs (AMD EPYC)."]}